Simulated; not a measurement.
{"formula": "SrBi4Ti4O15", "space_group": "Cmc2_1", "property": "spin–orbit splittings at the band edges", "method": {"name": "r²SCAN with spin–orbit coupling", "program": "dft", "known_error": "In our tests on 11 semiconductors with no atom heavier than tellurium, r²SCAN's split-off energies were typically 5% under the measured ones (in Carrier and Wei, arXiv:cond-mat/0403409), while its gaps are usually too narrow, and its spin splittings have had only one test against measurement (Sakano et al., arXiv:1205.3005)."}, "notes": ["The bands, and so the gap, were made self-consistent with spin–orbit coupling, with no atom moved.", "Coordinates of k are in the reciprocal axes of the conventional cell.", "The remaining notes are on the crystal's structure and ground state.", "With spin–orbit coupling a gap in r²SCAN is usually too narrow, so it needn't be nearer the real one than the gap without."], "caution": "The crystal's structure or ground state is in some doubt; see the notes after the results.", "values": {"r²SCAN_gap_without_the_coupling_eV": 2.99, "r²SCAN_gap_with_the_coupling_eV": 2.81, "valence_top_at": "near k = (0.12, 0.21, 0)", "conduction_bottom_at": "near k = (0.87, 0.04, 0)", "valence_spin_splitting_meV": 9, "conduction_spin_splitting_meV": 53, "conduction_spin_splitting_coefficient_α_eV_Å": 0.57}, "structure": {"cell": {"a": 40.734, "b": 5.464, "c": 5.511}, "sites": [["Sr", "4a", 0, 0.2446, -0.0098], ["Bi", "8b", 0.1019, 0.2465, 0.0404], ["Bi", "8b", 0.2189, 0.2747, 0.0687], ["Ti", "8b", 0.0478, 0.2504, 0.4886], ["Ti", "8b", 0.1509, 0.2495, 0.4901], ["O", "4a", 0, 0.2964, 0.458], ["O", "8b", 0.0428, 0.0215, 0.728], ["O", "8b", 0.0531, 0.4721, 0.1809], ["O", "8b", 0.0955, 0.1912, 0.441], ["O", "8b", 0.1371, 0.4832, 0.7332], ["O", "8b", 0.1473, 0.0363, 0.1839], ["O", "8b", 0.1934, 0.3081, 0.4766], ["O", "8b", 0.2499, 0.013, 0.2857]], "relaxed_in": "r²SCAN", "starting_structure": "a calculated one from the Materials Project"}, "ground_state": {"method": "r²SCAN", "program": "dft", "energy_above_hull_meV_per_atom": 3, "magnetic_order": "none"}, "notes_on_the_results": {"notes": ["Without the coupling, the conduction edge at Γ has three levels within 139 meV. With it, the second pair of levels there lies 102 meV higher than the first, and the third 198 meV higher. The closest fit to one threefold level has a split-off energy of 118 meV. That doesn't count as a value, since without the coupling another level lies only 25 meV beyond them, and may be among those pairs.", "Without the coupling, the valence edge isn't a threefold level that lies clear of the other bands, so it gets no split-off energy.", "Spins at the valence edge: the band's two branches lie 8.6 meV apart. The edge is a valley away from the k-points at which time reversal makes them meet, so it has no linear coefficient.", "Spins at the conduction edge: the band's two branches lie 53 meV apart. The edge lies 0.052 Å⁻¹ from the zone-boundary point k = (1, 0, 0), where time reversal makes them meet, and 15 meV lower than the band there. Near that point they part by 2αk, with a linear coefficient α of 0.57 eV Å along [0 1 0], 0.10 along [1 0 0], and next to nothing at right angles to both. The spins circle round the point at right angles to k, in Rashba's pattern. Their component along any one axis makes up at most 81% of their squared length, with each direction of k weighted by its splitting squared. Rashba's pattern makes up 90% of the spins' squared length, with the same weights.", "The remaining notes are on the crystal's structure and ground state.", "The ground state's band edges weren't searched for again with spin–orbit coupling, so its gap with that may be too wide.", "Without spin–orbit coupling, a wide gap in r²SCAN of an oxide of Bi is typically within about 10% of the measured edge of absorption."]}, "run_times": {"this_property": ["r²SCAN+SOC single point with band energies (48 atoms, 20 k-points, with a search for the band edges over many further k-points): 6.6 min on 16 vCPUs (Intel Xeon)."]}}